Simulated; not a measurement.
{"formula": "Ca2Ag4InAl3", "space_group": "P-4m2", "property": "electric field gradients and quadrupole couplings", "method": {"name": "r²SCAN", "program": "dft", "known_error": "In our tests on 74 crystals, 83 quadrupole couplings of various elements lay typically 10% from the measured ones, and within 25% four times in five, though small ones can be far off."}, "notes": ["The gradients are for atoms at rest. Vzz is the tensor's principal value of largest size. A coupling is the size of eQVzz/h, for the isotope's tabulated quadrupole moment Q (Stone, IAEA, INDC(NDS)-0833, 2021). A site's number counts its element's sites in the structure's order.", "Spin–orbit coupling is left out, which can move the gradients at and beside In. In our tests it moved some heavy elements' by next to nothing, and Bi's in Bi₂Se₃ by over half."], "caution": "Some of these results are doubtful; see the notes after them.", "values": {"sites": {"Ca": {"Vzz_1e21_V_per_m2": 0.86, "asymmetry": 0.16, "isotope": "43Ca", "quadrupole_coupling_size_MHz": 0.853, "highest_NQR_line_MHz": 0.182}, "Ag1": {"Vzz_1e21_V_per_m2": 2.67, "asymmetry": 0.0}, "Ag2": {"Vzz_1e21_V_per_m2": 2.53, "asymmetry": 0.0}, "Ag3": {"Vzz_1e21_V_per_m2": -1.16, "asymmetry": 0.0}, "In": {"Vzz_1e21_V_per_m2": -4.09, "asymmetry": 0.0, "isotope": "115In", "quadrupole_coupling_size_MHz": 76.4, "highest_NQR_line_MHz": 12.7}, "Al1": {"Vzz_1e21_V_per_m2": -0.96, "asymmetry": 0.0, "Vzz_axis": "along c", "isotope": "27Al", "quadrupole_coupling_size_MHz": 3.41, "highest_NQR_line_MHz": 1.02}, "Al2": {"Vzz_1e21_V_per_m2": -0.29, "asymmetry": 0.02, "Vzz_axis": "along c (towards a neighbouring Ag)", "isotope": "27Al", "quadrupole_coupling_size_MHz": 1.01, "highest_NQR_line_MHz": 0.304}}}, "structure": {"cell": {"a": 4.416, "c": 11.034}, "sites": [["Ca", "2g", 0, 0.5, 0.2436], ["Ag", "1a", 0, 0, 0], ["Ag", "1b", 0.5, 0.5, 0], ["Ag", "2g", 0, 0.5, 0.6483], ["In", "1c", 0.5, 0.5, 0.5], ["Al", "1d", 0, 0, 0.5], ["Al", "2g", 0, 0.5, 0.8773]], "relaxed_in": "r²SCAN", "starting_structure": "a calculated one from the Alexandria database"}, "ground_state": {"method": "r²SCAN", "program": "dft", "energy_above_hull_meV_per_atom": 82, "magnetic_order": "none"}, "notes_on_the_results": {"notes": ["At Al2, a coarser mesh of k-points changes the gradient by 20%.", "By Löwdin's projections, Al1's p orbital along the axis of Vzz holds 0.93 electrons, and the two across it 0.74 each on average; Al2's p orbital along the axis of Vzz holds 0.87 electrons, and the two across it 0.90 each on average. These counts move charge from anions to cations, so they compare only between sites with like neighbours, and to about 0.03 electron. In our tests an imbalance of under 0.2 electron followed the gradient poorly.", "At Ca, Ag1, Ag2, Ag3 and In, a coarser mesh of k-points may change the gradient by up to a quarter, or by 0.04 × 10²¹ V/m² where it is small."]}, "run_times": {"this_property": ["r²SCAN single point with electric field gradients (10 atoms, 1,960 k-points): 22 s on 16 vCPUs (AMD EPYC).", "r²SCAN single point with electric field gradients (10 atoms, 800 k-points): 41 s on 4 vCPUs (AMD EPYC).", "r²SCAN single point (10 atoms, 384 k-points): 29 s on 4 vCPUs (AMD EPYC).", "Together these used 11 vCPU-minutes."]}}